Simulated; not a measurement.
{"formula": "Ti6In2N", "space_group": "P4/mmm", "property": "surface energy and work function", "of": {"face": "(1 0 1)", "terminations": ["2 Ti, with TiIn at 0.94 Å beneath it as cut", "TiIn, with Ti2N at 0.93 Å beneath it as cut"]}, "method": {"name": "r²SCAN on a slab", "program": "dft", "known_error": "In our r²SCAN tests on four faces of Fe and Ni, work functions were 0.25 to 1.0 eV too low, and Fe's mean surface energy matched measurement; other magnets' are untested."}, "notes": ["The slab was started in the crystal's magnetic order, and no other was tried at the face.", "The surface stress is rough: in our test on one face of a metal, it went from 0.8 to 1.9 N/m with the mesh and the thickness.", "The moments are sizes, for each element's outermost atoms, however deep those lie. Each is within a sphere whose radius is about 0.4 of its atom's shortest bond, so a change in that bond at the face changes the value by that alone.", "The cut breaks 25.3 Ti–In (2.93 to 2.99 Å), 25.3 Ti–Ti (2.93 to 2.99 Å) and 2.5 Ti–N (2.07 Å) bonds per nm², for the two new faces together.", "The slab's two sides differ, so its energy and stress are their means, and any pair of numbers is in the order of the terminations.", "The slab is bare and stoichiometric. A learned potential (PET-OMat) chose its cut and starting positions, from which r²SCAN relaxed it, with its middle held. A reconstruction may have been missed, and no other thickness was tried.", "The remaining notes are on the crystal's structure and ground state.", "r²SCAN can give a metal moments that are too large, or that the real one lacks, and can choose the wrong order."], "caution": "Some of these results are doubtful; see the notes after them.", "structure": {"cell": {"a": 4.149, "c": 8.557}, "sites": [["Ti", "2e", 0, 0.5, 0.5], ["Ti", "2f", 0, 0.5, 0], ["Ti", "2g", 0, 0, 0.2482], ["In", "2h", 0.5, 0.5, 0.2515], ["N", "1a", 0, 0, 0]], "relaxed_in": "r²SCAN", "starting_structure": "a calculated one, made by putting other elements into a structure from the Materials Project or the Crystallography Open Database and relaxing it with the learned potential PET-OMat", "slab": {"atoms": 27, "thickness_A": 11.2, "surface_cell": {"a": 4.15, "b": 9.51, "gamma": 90.0}}}, "values": {"mean_surface_energy_J_per_m2": 1.96, "work_function_eV": [3.26, 3.88], "mean_tensile_surface_stress_averaged_over_directions_N_per_m": 1.3, "outer_atoms_move_out_from_slab_middle_A": [{"Ti": -0.12}, {"In": -0.06, "Ti": -0.13}], "moment_within_spheres_of_topmost_atoms_μB": [{"Ti": {"least": 0.66, "greatest": 1.48}}, {"Ti": 0.88}], "their_moment_within_spheres_in_the_crystal_μB": [{"Ti": {"least": 0.2, "greatest": 1.07}}, {"Ti": 0.43}]}, "ground_state": {"method": "r²SCAN", "program": "dft", "energy_above_hull_meV_per_atom": 34, "magnetic_order": "ferromagnetic", "kind_of_order_is_decided_in_this_method": false}, "notes_on_the_results": {"notes": ["Another cut of this face gives 2.06 J/m².", "Another cut of this face, which the learned potential puts about as low or lower, wasn't calculated to the end or failed a check.", "The remaining notes are on the crystal's structure and ground state.", "The crystal lies 34 meV per atom above another structure of this formula, one built by analogy with a form of Ti₆In₂O, in space group P-3m1.", "The magnetic order is undecided, since the lowest states are too close to rank with confidence."]}, "run_times": {"this_property": ["The learned potential PET-OMat, first guess at the structure, which DFT may not use (9 atoms): 9 s on 4 vCPUs (AMD EPYC).", "The learned potential PET-OMat, screening and relaxations of candidate slabs, 3 runs (at most 96 atoms): from 28 s (1 face) to 2.5 min (12 faces) on 16 vCPUs (AMD EPYC), summing to 3.8 min.", "r²SCAN relaxation in a fixed cell, 5 runs (spin-polarised, cell with vacuum): from 42 s (18 atoms, 81 k-points, 5 steps) to 7.0 min (54 atoms, 20 k-points, 6 steps) on 16 vCPUs (AMD EPYC), summing to 14 min.", "r²SCAN single point, 9 runs (spin-polarised): from 23 s (9 atoms, 1,568 k-points) to 8.6 min (54 atoms, 42 k-points, cell with vacuum) on 16 vCPUs (AMD EPYC), summing to 21 min.", "Together these used 10 vCPU-hours.", "These runs were for 5 cuts of its faces together."]}}